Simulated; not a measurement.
{"formula": "ZrNbCr", "space_group": "Imma", "property": "magnetic ordering temperature, exchange couplings and magnons", "method": {"name": "r²SCAN linear response, with a classical Monte Carlo", "program": "The DFT code and UppASD 6.0.2"}, "notes": ["The spins are turned slightly, with all the electrons free to relax, and the energy is mapped on E = −Σ J e·e over pairs of unit vectors, so a positive J favours parallel spins.", "The Curie–Weiss temperature is much rougher than an ordering temperature, and can have the wrong sign where couplings compete.", "A coupling's neighbours are the number of such pairs that an atom of its first site has, on average.", "The remaining notes are on the crystal's structure and ground state.", "r²SCAN puts the magnetic metals Cr, Fe and Co too low in energy beside many of their compounds, so one that has been made can seem unstable, most of all where that element is among its competing phases.", "r²SCAN can give a metal moments that are too large, or that the real one lacks, and can choose the wrong order.", "r²SCAN's large moments on Cr made several metals' volumes over 5% too large in our tests."], "caution": "Some of these results are doubtful; see the notes after them.", "values": {"neel_temperature_K": 575, "mean_field_temperature_K": 1120, "curie_weiss_temperature_K": -1030, "model_keeps_the_order": true, "magnon_bandwidth_meV": 442, "fastest_magnon_speed_km_per_s": 140, "slowest_magnon_speed_km_per_s": 85, "mean_spins_with_what_they_induce_μB": {"Cr": 1.47}, "chief_couplings": [{"pair": "Cr–Cr", "distance_Å": 2.68, "neighbours": 2, "spins": "opposed", "J_meV": -122.1}, {"pair": "Cr–Cr", "distance_Å": 4.67, "neighbours": 4, "spins": "parallel", "J_meV": 2.5}, {"pair": "Cr–Cr", "distance_Å": 5.38, "neighbours": 4, "spins": "opposed", "J_meV": -17.6}, {"pair": "Cr–Cr", "distance_Å": 5.38, "neighbours": 4, "spins": "opposed", "J_meV": 8.4}, {"pair": "Cr–Cr", "distance_Å": 5.45, "neighbours": 2, "spins": "parallel", "J_meV": 9.0}, {"pair": "Cr–Cr", "distance_Å": 6.07, "neighbours": 4, "spins": "opposed", "J_meV": 2.5}, {"pair": "Cr–Cr", "distance_Å": 7.1, "neighbours": 8, "spins": "parallel", "J_meV": -1.9}]}, "structure": {"cell": {"a": 5.35, "b": 5.454, "c": 7.579}, "sites": [["Zr", "4e", 0, 0.25, 0.6223], ["Nb", "4a", 0, 0, 0], ["Cr", "4c", 0.25, 0.25, 0.25]], "relaxed_in": "r²SCAN", "starting_structure": "a calculated one from the Alexandria database"}, "ground_state": {"method": "r²SCAN", "program": "dft", "energy_above_hull_meV_per_atom": 92, "magnetic_order": "antiferromagnetic"}, "notes_on_the_results": {"notes": ["With all its spins parallel, the crystal lies 131 meV per spin above this order in r²SCAN, which is far less than in the model. So its spins don't follow the model, and none of these values can be relied on.", "In this calculation it is a metal.", "All of one atom's couplings add up to: Cr +291 meV. In such a sum each counts as positive where it favours this order. The model fades them out between 12 and 24 Å, and each sum is of the faded ones, though the chief couplings are given whole. In the model, parallel spins lie 279 meV per spin above this order, with the structure held.", "In the model this order is stable against every small turn, so no spiral, canting or other order lies lower.", "The magnons are from linear spin-wave theory without anisotropy. The higher magnons would be broadened by the electrons' spin flips.", "The response is on a k-mesh of 567 points, with a smearing of 0.1 eV.", "A metal's distant couplings converge slowly. In our test on 142 metals of up to 16 atoms, by the force theorem, a k-mesh 1.5 times as fine, with the couplings faded out by 36 Å, changed the mean-field temperature by a median 1%. It changed those stiffnesses and magnon speeds that we would give as values by a median 3%, and one in ten by over 14%, and it reversed the order's stability against small turns in 9 of the metals."]}, "run_times": {"this_property": ["r²SCAN single point (12 atoms, 72 k-points, spin-polarised, light settings): 20 s on 4 vCPUs (Intel Xeon).", "r²SCAN single point with exchange couplings (12 atoms, 567 k-points, spin-polarised): 12 min on 16 vCPUs (Intel Xeon).", "UppASD, classical Heisenberg Monte Carlo temperature scan with the model's ground state and spin waves (4 spins and 2,132 couplings per cell, supercells of some thousands of spins): 10 min on 2 vCPUs (AMD EPYC).", "Together these used 3.5 vCPU-hours."]}}